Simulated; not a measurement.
{"formula": "NiZn4", "space_group": "I4/m", "property": "orbital make-up of the electronic states", "method": {"name": "r²SCAN, with Löwdin's projections of the states", "program": "our DFT code", "known_error": "In our tests on 61 crystals, our DFT code and VASP agreed within 0.05 eV on a centre and 1 point on a share nine times in ten, but another choice of orbitals often changes a share by 10 to 60% of itself, and typically moves a centre by 0.1 eV, or by 0.3 for an early metal's d and 0.7 for a metal's p."}, "notes": ["Our DFT code projects the states on free atoms' orbitals, made orthogonal by Löwdin's method, and our own script averages over energy, so counts and shares are approximate.", "A shell's centre is the mean energy of the middle 80% of its filled states, over all its element's atoms, and its marks are the means around their 10% and 90% points. Its count includes its share of the bonds, so a formally empty shell has one too.", "In our tests against measurement (in arXiv:1505.05245 and arXiv:2007.11150), r²SCAN put the d states of Zn and Cd 1.6 to 3.2 eV too high.", "Energies are from the Fermi level, and states are counted down to −12 eV, or −17 for Zn 3d. A shell may have gaps between its marks, so its centre is a mean and needn't be a level. Weight in a distant band can pull a mark far out, and the centre too.", "Densities of states are of both spins, and are converged to about 5%, except beside narrow peaks and in dips. Those at the Fermi level are averaged over about 0.1 eV, so beside a steep edge they take in its tail."], "caution": "Some of these results are doubtful; see the notes after them.", "values": {"filled_shells": {"Ni 3d": {"electrons_per_atom": 9.1, "centre_eV": -1.89, "lower_mark_eV": -3.3, "upper_mark_eV": -1.1}, "Zn 3d": {"electrons_per_atom": 10.0, "centre_eV": -7.94, "lower_mark_eV": -8.7, "upper_mark_eV": -7.3}}, "states_at_the_fermi_level_per_eV_per_atom": 0.23, "mean_states_per_eV_per_atom_in_ranges_from_the_fermi_level": {"−1.5 to 0 eV": 0.43, "−0.3 to 0 eV": 0.21, "0 to 0.3 eV": 0.26, "0 to 1.5 eV": 0.26}, "shares_at_the_fermi_level_percent": {"Ni 3d": 28, "Zn 3d": 2, "the rest": 70}, "states_at_the_fermi_level_per_eV_per_atom_of_its_element": {"Ni 3d": 0.32, "Zn 3d": 0.005}}, "structure": {"cell": {"a": 5.941, "c": 3.637}, "sites": [["Ni", "2a", 0, 0, 0], ["Zn", "8h", 0.2078, 0.3981, 0]], "relaxed_in": "r²SCAN", "starting_structure": "a calculated one from the Alexandria database"}, "ground_state": {"method": "r²SCAN", "program": "our DFT code", "energy_above_hull_meV_per_atom": 49, "magnetic_order": "none"}, "notes_on_the_results": {"notes": ["Within 1.5 eV of the Fermi level the density of states, per eV and atom and averaged over about 0.1 eV, is highest (0.80) at −1.30 eV. It stays above half of that from −2.38 to −0.78 eV, which reaches beyond those 1.5 eV. Within 1.5 eV of the Fermi level it is lowest (0.21) at +0.85 eV.", "The rest of the states lies in shells that aren't named, such as most elements' outer s, or in no orbital, as between the atoms. At the Fermi level it is so large that the named shells are a poor description. Most metals' empty p shells aren't projected on, so their neighbours' counts and shares take in part of that weight.", "The remaining notes are on the crystal's structure and ground state.", "The crystal's relaxation began in space group C2/m with 5 atoms in the primitive cell, and ended within 0.03 Å of the higher symmetry of space group I4/m."]}, "run_times": {"this_property": ["Our DFT code, r²SCAN single point with density of states (5 atoms, 11×11×11 k-mesh, 21×21×21 k-mesh for the density of states): 35 s on 16 vCPUs (Intel Xeon)."]}}